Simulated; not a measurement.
{"formula": "Ac2TiVS6", "space_group": "P2_1/c", "property": "altermagnetism and spin splitting", "method": {"name": "r²SCAN", "program": "dft", "known_error": "Its classing of a given order agreed with a second analysis for all 137 antiferromagnets in our tests, and r²SCAN overstated the largest splitting by 40% in the one metal that we set against photoemission (Yang et al., arXiv:2405.12575)."}, "notes": ["The remaining notes are on the crystal's structure and ground state.", "r²SCAN can choose the wrong magnetic order, or give one to a crystal that really has none."], "caution": "The crystal's structure or ground state is in some doubt; see the notes after the results.", "values": {"is_altermagnet": true, "largest_spin_moment_within_a_sphere_μB": 2.16, "wave_type": "d", "mean_splitting_in_the_top_1_eV_of_filled_states_eV": 0.02, "mean_splitting_in_the_bottom_1_eV_of_empty_states_eV": 0.019, "largest_splitting_in_those_filled_states_eV": 0.079, "is_clearly_below_other_sorts_of_order": true, "best_other_order_less_best_altermagnet_meV_per_magnetic_atom": 8.4}, "structure": {"cell": {"a": 6.586, "b": 7.046, "c": 11.562, "beta": 124.55}, "sites": [["Ac", "4e", 0.274, 0.0816, 0.7501], ["Ti", "2a", 0, 0, 0], ["V", "2d", 0.5, 0, 0.5], ["S", "4e", 0.1686, 0.0066, 0.2476], ["S", "4e", 0.232, 0.7015, 0.0408], ["S", "4e", 0.3452, 0.1947, 0.0411]], "relaxed_in": "r²SCAN", "starting_structure": "a calculated one from the Alexandria database"}, "ground_state": {"method": "r²SCAN", "program": "dft", "energy_above_hull_meV_per_atom": 0, "magnetic_order": "antiferromagnetic"}, "notes_on_the_results": {"notes": ["In the calculated order, spins are parallel out to 6.59 Å, and opposed in all of the V–V pairs at 6.78 Å and in none at 7.05 Å. The real crystal's pattern can be another.", "It is an altermagnet, of d-wave type. No translation or inversion takes one spin's atoms to the other's, but a twofold screw rotation does. So the two spins' bands are split, with a sign that changes across two surfaces through Γ. Of the orders that were searched, the best that isn't an altermagnet lies 9.2 meV per V higher. That compares the best order of each sort on the structure and k-points of the search's rougher runs, and so leaves out what each gains by relaxing. An order that alternates from cell to cell is no altermagnet. For each of the 7 distinct ways to double the cell, the one that is most like this order was also run, with no atom moved from this order's own relaxed structure. The lowest of those, which alternates across the (110) planes, lies 8.4 meV per V higher. The energy that is given for the best other order counts the lowest of the doubled cells too.", "The splittings leave out spin–orbit coupling, and are between each band and the same band of the other spin at its k-point. A mean splitting is over a mesh of 251 k-points that is skewed to keep off the planes where symmetry allows no splitting. The largest splitting found in the top 1 eV of the filled states is 0.079 eV, between −0.29 and −0.21 eV from the valence top, at a point near k = (0.38, 0.19, −0.75). Bands are paired in order of energy, which understates a splitting where they cross. Here k is in the reciprocal axes of the conventional cell.", "The remaining notes are on the crystal's structure and ground state.", "Without a U, the gap in r²SCAN of a compound with moments on an open d shell can be several times too narrow."]}, "run_times": {"this_property": ["r²SCAN single point with band energies (20 atoms, 96 k-points, bands at 125 k-points, spin-polarised): 3.4 min on 16 vCPUs (Intel Xeon).", "r²SCAN single point, 8 runs (spin-polarised): from 77 s (20 atoms, 64 k-points) to 2.5 min (40 atoms, 32 k-points) on 16 vCPUs (Intel Xeon), summing to 15 min.", "Together these used 5.0 vCPU-hours."]}}